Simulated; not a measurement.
{"formula": "Ag2MgSiS4", "space_group": "I-4", "property": "point defect", "of": {"defect": "Ni on Mg's site"}, "method": {"name": "HSE06 supercell at one k-point, with the atoms held where r²SCAN left them after a search in PBEsol, and corrected for its size", "program": "VASP 6.6.1, with our DFT code for the band gap and the permittivities, and pydefect 0.10.1 for the correction", "known_error": "Twelve levels of V to Ni in five semiconductors, none an oxide or halide, lay 0.2 eV too near the valence band on average and up to 0.75."}, "notes": ["Charges from +4 to −2 were calculated, in a supercell of 48 atoms whose images lie 10.5 Å apart. There, at one mean-value k-point, away from Γ, VASP relaxed 33 defect structures with PBEsol, and then, with r²SCAN, the best at each charge that the defect held. A relaxation stops, often at its first step in the second functional, once it is predicted to gain under 4 meV more in the first or 8 meV in the second, and that gain is counted. One that runs out of steps may have up to 50 meV left. The size correction (after Kumagai and Oba) uses a static permittivity of 7.3 to 7.9 by axis.", "Where Ni has a partly filled d or f shell, its levels are less sure, since its structures and spins come from semilocal functionals, and a hybrid too can misplace such a shell.", "An electron that might trap itself beside it wasn't sought. Only the nearest neighbours are listed, so longer bonds may be left out.", "The remaining notes are on the crystal's structure and ground state.", "r²SCAN puts Cu's and Ag's filled d levels too high, so such a compound's gap is typically 0.6 to 1.1 eV too narrow, and can close."], "caution": "Some of these results are doubtful; see the notes after them.", "structure": {"cell": {"a": 5.714, "c": 10.617}, "sites": [["Ag", "2a", 0, 0, 0], ["Ag", "2c", 0, 0.5, 0.25], ["Mg", "2b", 0, 0, 0.5], ["Si", "2d", 0, 0.5, 0.75], ["S", "8g", 0.2088, 0.276, 0.6348]], "relaxed_in": "r²SCAN", "starting_structure": "a calculated one from the Alexandria database"}, "values": {"host_band_gap_eV": 2.93, "stable_charges": [0, -1], "transition_levels": [{"charges": "0/-1", "above_valence_band_eV": 1.93, "below_conduction_band_eV": 1.0}]}, "ground_state": {"method": "r²SCAN", "program": "our DFT code", "energy_above_hull_meV_per_atom": 6, "magnetic_order": "none"}, "notes_on_the_results": {"notes": ["VASP then ran HSE06 on six of the defect's structures and on the perfect cell, with the atoms held. Those are the states that were stable in r²SCAN or might become so, with any other spin that lay lowest in PBEsol but that neither of the two could hold, and the hybrid hasn't tested any other charge. The valence-band top is the perfect cell's highest level, moved by r²SCAN's step from its k-point to the true top, and the gap of 2.9 eV is HSE06's by our DFT code.", "As the Fermi level rises through the gap, the defect's charge goes from 0 to −1. (0/−1) lies 1.93 eV above the valence-band top and 1.00 eV below the conduction-band bottom. No positive state was found to be stable in the gap (though the crossing (+1/0) lies only 0.16 eV inside the valence band).", "Counting from the valence-band top, the study from r²SCAN's energies, in the same gap, has (+1/0) at 0.47 eV; (0/−1) at 2.01 eV.", "At a charge of 0, with two unpaired electrons and 85% of the atoms' spin on one Ni, it has 4 S at 2.28 to 2.32 Å, where Mg had 4 S at 2.44 Å. At a charge of −1, with one unpaired electron and 95% of the atoms' spin on one Ni, it has 4 S at 2.28 Å, where Mg had 4 S at 2.44 Å.", "In HSE06 some of the charge is in a band at a charge of +4 and +2, so those are left out.", "HSE06 often makes so wide a gap too narrow, by a few tenths of an eV or, in the widest, by over 2 eV, so levels may lie further from one edge or both than is given, and one just inside the true gap may be missed."]}, "run_times": {"this_property": ["Our DFT code, r²SCAN single point (8 atoms, 4×4×4 k-mesh): 7 s on 4 vCPUs (Intel Xeon).", "Our DFT code, HSE06 single point with band energies (8 atoms, 4×4×4 k-mesh, bands at 1 k-point): 26 s on 16 vCPUs (Intel Xeon).", "Our DFT code, r²SCAN single point with band energies (8 atoms, 5×5×5 k-mesh, bands at 4 k-points): 6 s on 4 vCPUs (Intel Xeon).", "Our DFT code, r²SCAN DFPT Γ-point phonons, permittivity and Born charges with their ground state (8 atoms, 5×5×5 k-mesh, further k-points of its own for the field's response): 38 s on 16 vCPUs (Intel Xeon).", "pydefect, finite-size charge corrections, 39 runs: 2 to 4 s each on 4 vCPUs, summing to 1.7 min.", "Its runs, timed or not, include those on the perfect crystal, and the semilocal search for the defect's structures."]}}